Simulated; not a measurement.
{"formula": "AcCmZr2O7", "space_group": "Imma", "property": "refractive index and optical absorption", "method": {"name": "r²SCAN by independent particles, moved to HSE06's gap, without excitons, local fields, phonons or spin–orbit coupling", "program": "dft", "known_error": "We have no test on magnets, and in our tests on 54 other crystals with direct gaps over 1.2 eV, it missed the refractive index measured below the gap by 3% on average."}, "notes": ["In a magnet one shift for all transitions is crude, and those within an ion's own shell, which colour many such crystals, are missing. If p, d or f levels of Cm form a band edge, spin–orbit coupling mixes them, which can brighten a weak or forbidden transition, though not one that parity forbids, and can shrink the spread between polarisations. r²SCAN misplaces the f levels of Cm, so the transitions from or to them are unreliable.", "Spin–orbit coupling, which is left out, narrows the band gap by an estimated 0.31 eV, and may move the onsets by as much.", "The onsets share the error of HSE06's gap. We have no test on such magnets, and in our tests on four magnetic dioxides of actinides HSE06 missed the measured gap by 0.3 eV on average.", "The remaining notes are on the crystal's structure and ground state.", "Nearly all the compounds of Cm from which the hull is built are copies of like elements' compounds, so a missing competing phase is likelier than usual.", "The gap in r²SCAN is typically 20 to 30% too narrow, by our tests.", "With spin–orbit coupling a gap in r²SCAN is usually too narrow, so it needn't be nearer the real one than the gap without.", "r²SCAN can choose the wrong magnetic order, or give one to a crystal that really has none."], "values": {"refractive_index_at_long_wavelengths": 2.03, "electronic_permittivity": 4.14, "refractive_index_at_589_nm": 2.07, "refractive_index_at_589_nm_by_polarisation": {"along a": 2.07, "along b": 2.08, "along c": 2.07}, "birefringence_at_long_wavelengths": 0.009, "birefringence_at_589_nm": 0.01, "abbe_number": 41, "onset_of_direct_absorption_at_1_per_μm_eV": 5.15, "onset_above_band_gap_eV": 0.41, "onset_of_direct_absorption_at_10_per_μm_eV": 6.11, "direct_absorption_at_589_nm_per_μm": 0, "efficiency_of_an_ideal_solar_cell_0.5_μm_thick_by_direct_absorption_percent": 0.0}, "structure": {"cell": {"a": 7.658, "b": 7.669, "c": 10.861}, "sites": [["Ac", "4c", 0.25, 0.25, 0.25], ["Cm", "4a", 0, 0, 0], ["Zr", "4b", 0, 0, 0.5], ["Zr", "4d", 0.25, 0.25, 0.75], ["O", "4e", 0, 0.25, 0.1132], ["O", "4e", 0, 0.25, 0.4203], ["O", "4e", 0, 0.25, 0.8306], ["O", "16j", 0.208, 0.0457, 0.6232]], "relaxed_in": "r²SCAN", "starting_structure": "a guess, made by putting other elements into another crystal's structure, with its cell estimated from like compounds, by learned potentials and a fit to DFT's volumes"}, "ground_state": {"method": "r²SCAN", "program": "dft", "energy_above_hull_meV_per_atom": 3, "magnetic_order": "antiferromagnetic"}, "notes_on_the_results": {"notes": ["Every transition is moved up by 1.32 eV, which makes the least direct gap 4.96 eV, as in HSE06. The band gap in HSE06 is 4.75 eV, and without phonons nothing is absorbed between the two.", "The transition across r²SCAN's least direct gap, at Γ, is weak: its Kane energy 2|p|²/m is 0.09 eV, as a mean over polarisations (0.00 along a, 0.17 along b and 0.12 along c). The first transition at that point whose mean Kane energy is 1 eV or more lies 1.43 eV higher.", "Some polarisation reaches 1 per μm at 5.14 eV, and at 5.24 eV all of them do, a spread of 0.10 eV. By axis, it is first reached at 5.24 eV along a, 5.15 eV along b and 5.14 eV along c.", "Up to 12 eV, the mean ε₂, smoothed by 0.1 eV, has peaks of 6.8 at 7.3 eV and 5.5 at 10.9 eV."]}, "run_times": {"this_property": ["HSE06 single point with band energies (22 atoms, 16 k-points, bands at 3 k-points, spin-polarised): 3.3 min on 32 vCPUs (Intel Xeon).", "r²SCAN single point with independent-particle optics, 2 runs (22 atoms, 5×5×5 k-mesh, spin-polarised): 99 s (1 k-point for the optics, 107 empty bands) and 18 min (136 empty bands, k·p interpolation between the k-points) on 16 vCPUs (Intel Xeon).", "Together these used 7.1 vCPU-hours."]}}